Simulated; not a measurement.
{"formula": "Cd3V4(PO4)6", "space_group": "P-1", "property": "orbital make-up of the electronic states", "method": {"name": "r²SCAN+U (U = 1 eV on V), with Löwdin's projections of the states", "program": "our DFT code", "known_error": "In our tests on eleven compounds of Cr to Ni, VASP's U, which acts on other orbitals than our DFT code's, gave the d states 1 to 9 points more of the valence edge, in one made the lowest empty state another band's, and moved the d states' centre up by up to 0.4 eV and the anion's p down by up to 0.6 in the five where those were compared, while another choice of orbitals often changes a share by 10 to 60% of itself."}, "notes": ["Our DFT code projects the states on free atoms' orbitals, made orthogonal by Löwdin's method, and our own script averages over energy, so counts and shares are approximate.", "A shell's centre is the mean energy of the middle 80% of its filled states, over all its element's atoms, and its marks are the means around their 10% and 90% points. Its count includes its share of the bonds, so a formally empty shell has one too.", "What a shell has below the lowest energy that is counted, as in the 2s bands of N, O and F, is left out, so its count can be short.", "In our tests against measurement (in arXiv:1505.05245 and arXiv:2007.11150), r²SCAN put the d states of Zn and Cd 1.6 to 3.2 eV too high.", "Energies are from the valence-band top, and states are counted down to −12 eV, or −17 for Cd 4d. A shell may have gaps between its marks, so its centre is a mean and needn't be a level. Weight in a distant band can pull a mark far out, and the centre too.", "The U lowers the filled states of the shell that it acts on and raises the empty ones, so these figures depend on its size.", "The shares of the highest filled and the lowest empty state are means over any states that are degenerate with them. Those within 0.3 eV can differ, since a flatter band nearby can outweigh that state.", "The rest of the states lies in shells that aren't named, such as most elements' outer s, or in no orbital, as between the atoms. Most metals' empty p shells aren't projected on, so their neighbours' counts and shares take in part of that weight.", "The remaining notes are on the crystal's structure and ground state.", "In our tests on oxides, the gap in r²SCAN with a U missed measured ones by 0.5 eV on average, and was about as often too wide as too narrow.", "r²SCAN+U can choose the wrong magnetic order, or give one to a crystal that really has none."], "caution": "The crystal's structure or ground state is in some doubt; see the notes after the results.", "values": {"filled_shells": {"Cd 4d": {"electrons_per_atom": 9.9, "centre_eV": -7.32, "lower_mark_eV": -8.1, "upper_mark_eV": -5.3}, "V 3d": {"electrons_per_atom": 3.1, "centre_eV": -2.19, "lower_mark_eV": -6.8, "upper_mark_eV": -0.1}, "P 3p": {"electrons_per_atom": 1.0, "centre_eV": -6.55, "lower_mark_eV": -8.0, "upper_mark_eV": -3.8}, "O 2p": {"electrons_per_atom": 5.1, "centre_eV": -4.33, "lower_mark_eV": -7.9, "upper_mark_eV": -1.9}}, "shares_within_0.3_eV_of_the_valence_band_top_percent": {"V 3d": 73, "O 2p": 24, "P 3p": 1, "the rest": 2}, "shares_within_0.3_eV_of_the_conduction_band_bottom_percent": {"V 3d": 83, "O 2p": 13, "P 3p": 1, "the rest": 2}, "shares_of_the_highest_filled_state_percent": {"V 3d": 70, "O 2p": 28, "the rest": 2}, "shares_of_the_lowest_empty_state_percent": {"V 3d": 84, "O 2p": 13, "P 3p": 2, "the rest": 2}}, "structure": {"cell": {"a": 6.486, "b": 8.69, "c": 8.867, "alpha": 90.09, "beta": 108.06, "gamma": 106.98}, "sites": [["Cd", "1a", 0, 0, 0], ["Cd", "2i", 0.2571, 0.7544, 0.2472], ["V", "2i", 0.1339, 0.8797, 0.5672], ["V", "2i", 0.3695, 0.4362, 0.1166], ["P", "2i", 0.1303, 0.6463, 0.8579], ["P", "2i", 0.2474, 0.2175, 0.7765], ["P", "2i", 0.3578, 0.1458, 0.3579], ["O", "2i", 0.0302, 0.2366, 0.6518], ["O", "2i", 0.0984, 0.4855, 0.161], ["O", "2i", 0.1369, 0.7058, 0.697], ["O", "2i", 0.1696, 0.7844, 0.9787], ["O", "2i", 0.1797, 0.094, 0.4477], ["O", "2i", 0.226, 0.2406, 0.9435], ["O", "2i", 0.2712, 0.0507, 0.7527], ["O", "2i", 0.2888, 0.016, 0.2196], ["O", "2i", 0.3219, 0.5612, 0.9177], ["O", "2i", 0.357, 0.3064, 0.2896], ["O", "2i", 0.4081, 0.8407, 0.5213], ["O", "2i", 0.4601, 0.3482, 0.7618]], "relaxed_in": "r²SCAN+U (U = 1 eV on V)", "starting_structure": "a calculated one from the Materials Project"}, "ground_state": {"method": "r²SCAN+U", "program": "our DFT code", "energy_above_hull_meV_per_atom": 0, "magnetic_order": "antiferromagnetic"}, "notes_on_the_results": {"notes": ["The remaining notes are on the crystal's structure and ground state.", "The crystal's relaxation began in space group P1 with 37 atoms in the primitive cell, and ended within 0.03 Å of the higher symmetry of space group P-1.", "The electrons with a U may settle in several states, and this is the lowest that a search found in this cell."]}, "run_times": {"this_property": ["Our DFT code, r²SCAN+U single point with density of states (74 atoms, 36 k-points, 225-point k-mesh for the density of states, spin-polarised): 38 min on 16 vCPUs (Intel Xeon)."]}}